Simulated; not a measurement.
{"formula": "Fr2KYAt6", "space_group": "Fm-3m", "property": "effective masses", "method": {"name": "r²SCAN+rVV10 without spin–orbit coupling or phonons, as the bare bands' conductivity masses, averaged over each edge's carriers at 300 K", "program": "The DFT code and BoltzTraP2 26.3.1", "known_error": "Without spin–orbit coupling, masses in compounds of Tl, Pb, Bi, Po or At can be far off, and in our tests on two lead chalcogenides were about four times the measured ones or more."}, "notes": ["The distance to the next band is the least at one k-point, among the states within 0.1 eV of the edge.", "Spin–orbit coupling on its heavy atoms can change the masses markedly.", "Spin–orbit coupling splits a degenerate valence top, and in our tests on nine cubic crystals made the holes' density-of-states mass 1.8 times lighter.", "The remaining notes are on the crystal's structure and ground state.", "Nearly all the compounds of At and Fr from which the hull is built are copies of like elements' compounds, so a missing competing phase is likelier than usual.", "Spin–orbit coupling, left out unless a result names it, is strong in At. In our r²SCAN tests it raised four astatides' formation energies by 0.2 eV per At atom, lowered KAtF₄'s by as much, and narrowed the astatides' gaps by up to 0.9 eV.", "The gap in r²SCAN+rVV10 is typically 20 to 30% too narrow, by our tests.", "With spin–orbit coupling a gap in r²SCAN+rVV10 is usually too narrow, so it needn't be nearer the real one than the gap without."], "structure": {"cell": {"a": 12.836}, "sites": [["Fr", "8c", 0.25, 0.25, 0.25], ["K", "4a", 0, 0, 0], ["Y", "4b", 0.5, 0.5, 0.5], ["At", "24e", 0.26, 0, 0]], "relaxed_in": "r²SCAN+rVV10", "starting_structure": "a guess, made by putting other elements into another crystal's structure, with its cell estimated from like compounds, by learned potentials and a fit to DFT's volumes"}, "values": {"electron_mass_mₑ": 1.1, "electron_density_of_states_mass_mₑ": 1.1, "effective_density_of_conduction_states_at_300_K_per_cm3": 3e+19, "conduction_bottom_at": "Γ", "distance_to_the_next_conduction_band_eV": 0.0, "hole_mass_mₑ": 1.3, "hole_density_of_states_mass_mₑ": 5.3, "effective_density_of_valence_states_at_300_K_per_cm3": 3e+20, "valence_top_at": "Γ", "distance_to_the_next_valence_band_eV": 0.0}, "ground_state": {"method": "r²SCAN+rVV10", "program": "dft", "energy_above_hull_meV_per_atom": 45, "magnetic_order": "none"}, "notes_on_the_results": {"notes": ["Three bands meet at the valence top, to within 5 meV."]}, "run_times": {"this_property": ["r²SCAN+rVV10 single point with band energies, 2 runs (10 atoms, 16 k-points): 32 s (bands at 1 k-point) and 45 s (bands at 10 k-points) on 4 vCPUs (Intel Xeon).", "r²SCAN+rVV10 single point with band energies, 5 runs (10 atoms, 16 k-points): from 35 s (bands at 62 k-points) to 1.9 min (bands at 320 k-points) on 16 vCPUs (Intel Xeon), summing to 6.2 min.", "BoltzTraP2, band interpolation and Boltzmann transport (10 atoms, 10 bands, 265 irreducible k-points): 12 s on 4 vCPUs (AMD EPYC).", "Together these used 1.8 vCPU-hours."]}}